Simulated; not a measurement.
{"formula": "Ba5Pt2Zn5", "space_group": "C2/m", "property": "Bader charges", "method": {"name": "r²SCAN, with Bader's analysis of the density", "program": "our DFT code", "known_error": "In our tests on over 100 crystals, our DFT code's and VASP's mean charges of an element differed by 0.01 e in the median, and by about 0.3 e at most, in perchlorates, where our DFT code's match a calculation with all the electrons."}, "notes": ["Sites are numbered by element in the order of the structure's list, and are given only where an element's atoms differ by 0.05 e or more.", "A Bader charge is not an oxidation state: in a salt it's usually smaller, and in an alloy it also counts how the atoms share the space.", "Our own script averages the atoms' charges, and gives any maximum of the density on a bond between two like atoms of a non-metal or metalloid to those atoms.", "Electrons between the atoms, as in an electride, count as an atom's unless the density has a maximum there.", "The values leave out spin–orbit coupling."], "structure": {"cell": {"a": 17.384, "b": 4.421, "c": 12.664, "beta": 129.61}, "sites": [["Ba", "2a", 0, 0, 0], ["Ba", "4i", 0.3101, 0, 0.4228], ["Ba", "4i", 0.3867, 0, 0.1924], ["Pt", "4i", 0.3855, 0, 0.7392], ["Zn", "2c", 0, 0, 0.5], ["Zn", "4i", 0.0738, 0, 0.315], ["Zn", "4i", 0.2944, 0, 0.8381]], "relaxed_in": "r²SCAN", "starting_structure": "a calculated one from the Alexandria database"}, "values": {"mean_charges_e": {"Ba": 1.15, "Pt": -1.43, "Zn": -0.57}, "charges_of_unlike_sites_e": {"Ba1": 1.21, "Ba2": 1.15, "Ba3": 1.11, "Zn1": -0.91, "Zn2": -0.25, "Zn3": -0.73}, "mean_basin_volumes_Å3": {"Ba": 30.9, "Pt": 32.0, "Zn": 31.3}}, "ground_state": {"method": "r²SCAN", "program": "our DFT code", "energy_above_hull_meV_per_atom": 59, "magnetic_order": "none"}, "run_times": {"this_property": ["Our DFT code, r²SCAN single point with Bader charges (12 atoms, 288 k-points): 25 s on 16 vCPUs (AMD EPYC)."]}}